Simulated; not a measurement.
{"formula": "Y14ScMg", "space_group": "Amm2", "property": "orbital make-up of the electronic states", "method": {"name": "r²SCAN, with Löwdin's projections of the states", "program": "our DFT code", "known_error": "In our tests on 61 crystals, our DFT code and VASP agreed within 0.05 eV on a centre and 1 point on a share nine times in ten, but another choice of orbitals often changes a share by 10 to 60% of itself, and typically moves a centre by 0.1 eV, or by 0.3 for an early metal's d and 0.7 for a metal's p."}, "notes": ["Our DFT code projects the states on free atoms' orbitals, made orthogonal by Löwdin's method, and our own script averages over energy, so counts and shares are approximate.", "A shell's centre is the mean energy of the middle 80% of its filled states, over all its element's atoms, and its marks are the means around their 10% and 90% points. Its count includes its share of the bonds, so a formally empty shell has one too.", "Energies are from the Fermi level, and states are counted down to −17 eV. A shell may have gaps between its marks, so its centre is a mean and needn't be a level. Weight in a distant band can pull a mark far out, and the centre too.", "Densities of states are of both spins, and are converged to about 5%, except beside narrow peaks and in dips. Those at the Fermi level are averaged over about 0.1 eV, so beside a steep edge they take in its tail.", "The rest of the states lies in shells that aren't named, such as most elements' outer s, or in no orbital, as between the atoms. Most metals' empty p shells aren't projected on, so their neighbours' counts and shares take in part of that weight.", "The d shells of Y and Sc are wide enough to take in part of the neighbours' states, so their weight in the filled states and at the Fermi level can be too high.", "The remaining notes are on the crystal's structure and ground state.", "r²SCAN can give a metal moments that are too large, or that the real one lacks, and can choose the wrong order."], "values": {"filled_shells": {"Y 4d": {"electrons_per_atom": 2.1, "centre_eV": -0.95, "lower_mark_eV": -2.1, "upper_mark_eV": -0.2}, "Sc 3d": {"electrons_per_atom": 1.6, "centre_eV": -0.87, "lower_mark_eV": -1.9, "upper_mark_eV": -0.2}}, "states_at_the_fermi_level_per_eV_per_atom": 0.84, "mean_states_per_eV_per_atom_in_ranges_from_the_fermi_level": {"−1.5 to 0 eV": 1.18, "−0.3 to 0 eV": 0.96, "0 to 0.3 eV": 1.05, "0 to 1.5 eV": 1.46}, "shares_at_the_fermi_level_percent": {"Y 4d": 80, "Sc 3d": 6, "the rest": 14}, "states_at_the_fermi_level_per_eV_per_atom_of_its_element": {"Y 4d": 0.77, "Sc 3d": 0.86}}, "structure": {"cell": {"a": 11.032, "b": 8.524, "c": 11.024}, "sites": [["Y", "2a", 0, 0, 0], ["Y", "2a", 0, 0, 0.4503], ["Y", "4c", 0.2287, 0, 0.2221], ["Y", "4c", 0.2738, 0, 0.6637], ["Y", "4d", 0, 0.2067, 0.7242], ["Y", "4e", 0.5, 0.2146, 0.173], ["Y", "8f", 0.2594, 0.2165, 0.943], ["Sc", "2b", 0.5, 0, 0.4403], ["Mg", "2b", 0.5, 0, 0.8995]], "relaxed_in": "r²SCAN", "starting_structure": "a calculated one from the Alexandria database"}, "ground_state": {"method": "r²SCAN", "program": "our DFT code", "energy_above_hull_meV_per_atom": 66, "magnetic_order": "antiferromagnetic"}, "notes_on_the_results": {"notes": ["Within 1.5 eV of the Fermi level the density of states, per eV and atom and averaged over about 0.1 eV, is highest (1.75) at +1.00 eV. Within 1.5 eV of the Fermi level it is lowest (0.81) at +0.05 eV."]}, "run_times": {"this_property": ["Our DFT code, r²SCAN single point with density of states, with its SCF unconverged (32 atoms, 4×4×4 k-mesh, 288-point k-mesh for the density of states, spin-polarised): 24 min on 16 vCPUs (AMD EPYC).", "Our DFT code, r²SCAN single point with density of states (32 atoms, 4×4×4 k-mesh, 288-point k-mesh for the density of states, spin-polarised): 22 min on 32 vCPUs (AMD EPYC).", "Together these used 18 vCPU-hours."]}}